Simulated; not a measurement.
{"material": "amorphous SiO₂/largely crystalline HfO₂ with an oxide layer of 50% Pa and 50% Ti, at 3.6×10¹⁴ cations/cm²", "family": "thinner and thicker dipole layers between amorphous silica and largely crystalline hafnia", "design": {"dopant": "Pa", "codopant": "Ti", "share": 50, "cations": 4}, "added_cations_1e14_per_cm2": {"Pa": 1.81, "Ti": 1.81}, "method": "Learned potentials made this structure. NEP89 quenched the two films, and PET-MAD relaxed them, and then, with every mass set to 25 u, melted the middle of the stack at 5000 K, held it at 3200 K for 4.5 ps, cooled it to 1400 K in 9 ps and then to 100 K, and relaxed it. r²SCAN at 500 eV (PAW, Γ point, dipole correction) then relaxed it for up to 12 steps, towards 0.12 eV/Å. Atoms tagged 0 stayed where the potentials put them, and those tagged 2 moved as one body. The undoped stacks' and crystalline oxides' values were calculated beforehand in the DFT code, with the same PAW files. A threshold shift is the vacuum step of a blank, which is the same stack with a layer of HfO₂, less this stack's. The blank's layer has as many cations as this one. What HSE06 adds to the blank is taken from a blank with eight. No cell was tested for whether bonds still join the silica to the hafnia.", "check_against_measurements": "At this dose the method failed its check. With La, Al and Y, mean shifts from the blank were 0.165 V off, where predicting no shift gives 0.166, though the three came out in the measured order. From the stack with no layer, which wasn't the check's zero, they were 0.05 V off. The measured values were interpolated or scaled from other doses, and the other elements and quantities are unchecked at this one. No measured shift was compared for Pa. Measured with Ti alone, in other stacks: about +0.25 V for 1 nm of its oxide (Maeng et al., Applied Physics Letters 96, 082905, 2010).", "limits": "There is no silicon channel, gate metal or fixed charge, and the layer was put at the interface by hand. The potentials have no explicit long-range electrostatics. PET-MAD's energies favour large dipoles more than r²SCAN's do, so it probably exaggerates differences between layers. The slab's free faces can set its gap. The melt's height is fixed by an assumed volume for each oxide, which the added thickness mostly repeats.", "note": "This is one small glass. Its step scatters from glass to glass by 0.6 to 1.2 V, depending on the layer, so only the mean of many is a prediction. A state's shares are as the DFT code divides it among the atoms, and another division would give other shares.", "zero_of_the_shifts": "The blank only adds HfO₂ to HfO₂, which should shift nothing, yet its vacuum step lies 0.21 ± 0.05 V from that of the stack with no layer, for an unknown cause. So the zero of these shifts is unsure by about that much, and those from the blank were mostly more negative than the measured ones. This layer's mean shift is negative from the blank and positive from the stack with no layer, so the calculation doesn't show which way it moves a threshold.", "threshold_shift_of_all_cells_V": {"mean": -0.113, "standard_error": 0.058, "cells": 128, "mean_from_the_stack_with_no_layer": 0.1}, "r2SCAN": {"vacuum_step_hafnia_less_silica_eV": -0.725, "slab_gap_eV": 2.393, "highest_filled_state_shares": {"O": 0.95, "Si": 0.0, "Hf": 0.05, "Pa": 0.0, "Ti": 0.0}, "lowest_empty_state_shares": {"O": 0.12, "Si": 0.0, "Hf": 0.01, "Pa": 0.84, "Ti": 0.03}, "threshold_shift_V": -1.062, "largest_force_left_eV_per_angstrom": 0.073, "dopants": {"Pa": {"effective_coordination_number": 5.23, "oxygen_bond_angstrom": 2.173, "share_of_its_oxygens_on_Si": 0.25, "share_of_its_oxygens_on_Hf": 0.83}, "Ti": {"effective_coordination_number": 4.63, "oxygen_bond_angstrom": 1.882, "share_of_its_oxygens_on_Si": 0.33, "share_of_its_oxygens_on_Hf": 0.67}}, "Si_O_Si_bridges": 43, "oxygens_on_one_Si": 10, "O_O_bonds": 0}, "structure_from_the_learned_potentials": {"cell_angstrom": [10.5, 10.5, 28.0], "elements": "O O O O O Si Si O Si Si Si Si O O O O O O Si O O O Si O Si Si O Si Si O O O O O O Si O O O O Si O O O O Si Si Si O O O Si Si Si O O O O O O O Si O O O Si O O Si Si O O Hf O O O Hf Hf O O O O Hf O O Hf O O Hf O Hf O O O Hf O O O O O Hf Hf O O O O O O O Hf O O O O O O O Hf Hf Hf Hf O O O O O Hf O O Hf Hf O O Hf Hf O O Hf Hf O Hf Hf O O O Pa O O O Pa O Ti O O O Ti O", "tags": "0001110111010010110000111011001110100011000101001010110000100111100011111221121121211121112222111222211222222112111211222111222222121121121112211111111111111", "positions_angstrom": [[0.65, 7.372, 8.642], [7.923, 1.244, 8.871], [8.606, 9.774, 5.858], [6.854, 1.954, 14.421], [2.283, 9.365, 12.292], [7.636, 6.79, 10.064], [7.054, 9.508, 6.3], [6.224, 6.8, 10.863], [8.665, 2.654, 9.111], [4.911, 6.191, 11.658], [3.577, 5.791, 7.233], [3.744, 8.765, 12.484], [9.646, 9.429, 8.165], [1.666, 3.479, 5.306], [8.72, 7.998, 10.093], [0.365, 2.667, 7.404], [0.398, 6.96, 12.438], [1.658, 5.216, 11.065], [6.63, 6.561, 7.036], [2.725, 1.775, 6.927], [2.504, 6.864, 6.634], [7.392, 6.573, 8.48], [1.212, 1.856, 9.966], [1.24, 1.112, 11.399], [6.262, 2.863, 13.151], [6.426, 0.661, 8.608], [5.828, 0.286, 10.043], [8.518, 4.269, 11.615], [10.016, 9.482, 6.597], [9.395, 3.806, 5.533], [10.197, 2.395, 9.68], [8.466, 5.662, 10.847], [4.798, 9.939, 12.192], [0.58, 0.2, 6.414], [7.333, 10.439, 12.509], [1.262, 1.297, 7.417], [8.175, 3.65, 7.846], [7.003, 2.709, 5.607], [8.052, 3.219, 10.492], [4.24, 4.924, 10.83], [0.353, 3.848, 6.257], [1.536, 0.612, 8.846], [5.041, 6.431, 7.324], [5.786, 1.925, 11.953], [3.737, 4.37, 6.487], [4.967, 8.566, 15.231], [5.783, 1.675, 5.916], [3.136, 2.977, 5.922], [7.41, 3.952, 12.782], [4.432, 2.27, 5.189], [10.467, 9.941, 13.034], [7.929, 3.869, 6.26], [2.802, 4.645, 10.087], [0.943, 10.045, 11.741], [6.676, 9.743, 7.873], [6.801, 7.912, 6.131], [5.627, 1.62, 7.55], [6.175, 0.134, 5.474], [4.091, 8.665, 16.556], [0.434, 5.36, 6.874], [0.163, 8.031, 6.181], [10.103, 8.444, 9.357], [0.408, 9.254, 10.475], [5.164, 5.808, 13.203], [3.882, 7.454, 11.564], [0.928, 6.899, 7.087], [2.892, 5.455, 8.664], [7.207, 5.324, 6.149], [6.008, 0.344, 11.651], [0.771, 5.366, 12.4], [2.333, 3.058, 9.87], [4.902, 3.335, 13.898], [8.35, 2.841, 15.729], [1.441, 0.201, 20.798], [10.186, 8.306, 22.808], [8.456, 8.17, 13.733], [2.816, 7.409, 17.356], [3.188, 1.617, 21.282], [4.621, 0.857, 17.108], [6.024, 7.311, 15.269], [6.69, 0.247, 22.753], [2.853, 1.005, 14.592], [10.186, 6.866, 21.285], [9.977, 6.514, 14.824], [7.126, 4.761, 15.419], [8.496, 1.033, 18.471], [4.937, 7.98, 20.994], [8.437, 8.57, 16.254], [1.246, 0.192, 18.623], [8.71, 6.162, 17.143], [4.938, 9.454, 22.383], [8.449, 5.452, 20.799], [3.188, 0.248, 22.754], [8.435, 7.978, 20.997], [5.186, 5.019, 15.116], [2.888, 1.598, 19.092], [10.374, 1.676, 19.184], [6.684, 8.306, 22.811], [4.937, 2.732, 20.991], [6.689, 5.496, 22.754], [4.938, 4.203, 22.382], [8.256, 5.035, 18.727], [9.89, 3.944, 15.333], [10.191, 5.497, 22.758], [3.188, 5.498, 22.756], [3.189, 8.308, 22.809], [8.449, 0.2, 20.799], [1.44, 5.45, 20.799], [10.19, 0.246, 22.756], [5.044, 5.582, 18.695], [1.548, 8.784, 18.079], [8.438, 2.729, 20.996], [0.596, 8.989, 15.282], [10.231, 4.35, 18.936], [3.364, 6.78, 19.123], [1.437, 7.979, 20.998], [1.157, 1.003, 16.836], [10.081, 7.946, 17.57], [3.186, 6.868, 21.284], [6.685, 6.867, 21.285], [1.438, 9.453, 22.384], [1.548, 5.032, 13.807], [9.752, 9.872, 18.3], [7.879, 0.816, 16.539], [4.943, 0.204, 20.798], [10.19, 3.056, 22.806], [8.438, 9.452, 22.384], [6.686, 3.058, 22.807], [1.441, 2.729, 20.994], [1.44, 4.202, 22.383], [8.017, 6.768, 15.383], [3.19, 3.057, 22.808], [1.742, 3.994, 16.663], [4.933, 2.344, 18.342], [6.687, 1.619, 21.283], [6.75, 6.541, 19.133], [5.729, 10.01, 14.954], [8.441, 4.202, 22.383], [0.984, 0.441, 14.993], [9.588, 1.295, 14.753], [4.63, 1.485, 15.298], [10.189, 1.616, 21.282], [4.939, 5.453, 20.797], [4.274, 5.903, 16.749], [9.959, 6.966, 19.203], [1.548, 3.705, 18.718], [8.512, 3.014, 17.674], [3.91, 8.318, 14.029], [1.115, 6.54, 16.76], [7.967, 10.209, 14.596], [6.357, 4.066, 18.571], [10.311, 8.028, 13.787], [9.998, 4.313, 12.285], [3.66, 3.99, 18.83], [4.907, 3.228, 16.393], [0.759, 5.053, 15.485], [6.644, 1.458, 19.14]]}, "structure_after_r2SCAN": {"cell_angstrom": [10.5, 10.5, 28.0], "elements": "O O O O O Si Si O Si Si Si Si O O O O O O Si O O O Si O Si Si O Si Si O O O O O O Si O O O O Si O O O O Si Si Si O O O Si Si Si O O O O O O O Si O O O Si O O Si Si O O Hf O O O Hf Hf O O O O Hf O O Hf O O Hf O Hf O O O Hf O O O O O Hf Hf O O O O O O O Hf O O O O O O O Hf Hf Hf Hf O O O O O Hf O O Hf Hf O O Hf Hf O O Hf Hf O Hf Hf O O O Pa O O O Pa O Ti O O O Ti O", "tags": "0001110111010010110000111011001110100011000101001010110000100111100011111221121121211121112222111222211222222112111211222111222222121121121112211111111111111", "positions_angstrom": [[0.65, 7.372, 8.642], [7.923, 1.244, 8.871], [8.606, 9.774, 5.858], [6.478, 2.058, 14.398], [2.072, 9.392, 12.359], [7.523, 6.866, 10.064], [7.054, 9.508, 6.3], [6.053, 7.018, 10.744], [8.64, 2.665, 9.117], [4.809, 6.322, 11.594], [3.577, 5.791, 7.233], [3.544, 8.809, 12.449], [9.646, 9.429, 8.165], [1.666, 3.479, 5.306], [8.698, 7.99, 10.087], [0.365, 2.667, 7.404], [0.185, 7.029, 12.358], [1.58, 5.247, 11.074], [6.63, 6.561, 7.036], [2.725, 1.775, 6.927], [2.504, 6.864, 6.634], [7.392, 6.573, 8.48], [1.189, 1.883, 9.95], [1.192, 1.154, 11.386], [5.958, 2.967, 13.096], [6.426, 0.661, 8.608], [5.744, 0.348, 10.011], [8.362, 4.292, 11.63], [10.016, 9.482, 6.597], [9.395, 3.806, 5.533], [10.169, 2.418, 9.674], [8.178, 5.722, 10.967], [4.57, 9.989, 12.096], [0.58, 0.2, 6.414], [7.079, 10.586, 12.509], [1.262, 1.297, 7.417], [8.175, 3.65, 7.846], [7.003, 2.709, 5.607], [7.988, 3.252, 10.468], [4.183, 4.991, 10.837], [0.353, 3.848, 6.257], [1.536, 0.612, 8.846], [5.041, 6.431, 7.324], [5.468, 2.011, 11.91], [3.737, 4.37, 6.487], [4.678, 8.715, 15.233], [5.783, 1.675, 5.916], [3.136, 2.977, 5.922], [7.248, 3.914, 12.775], [4.432, 2.27, 5.189], [10.229, 10.064, 12.924], [7.929, 3.869, 6.26], [2.747, 4.682, 10.103], [0.802, 10.112, 11.718], [6.676, 9.743, 7.873], [6.801, 7.912, 6.131], [5.627, 1.62, 7.55], [6.175, 0.134, 5.474], [3.731, 8.873, 16.5], [0.434, 5.36, 6.874], [0.163, 8.031, 6.181], [10.083, 8.434, 9.351], [0.367, 9.288, 10.44], [5.135, 5.98, 13.132], [3.685, 7.505, 11.52], [0.928, 6.899, 7.087], [2.892, 5.455, 8.664], [7.207, 5.324, 6.149], [5.774, 0.438, 11.62], [0.619, 5.453, 12.36], [2.298, 3.096, 9.87], [4.614, 3.534, 13.795], [7.976, 3.044, 15.66], [0.992, 0.467, 20.718], [9.737, 8.572, 22.728], [8.186, 8.323, 13.647], [2.403, 7.64, 17.263], [2.74, 1.884, 21.201], [4.219, 1.074, 17.074], [5.731, 7.464, 15.311], [6.241, 0.514, 22.672], [2.55, 1.148, 14.539], [9.738, 7.132, 21.204], [9.656, 6.641, 14.719], [6.805, 4.912, 15.35], [8.072, 1.295, 18.419], [4.488, 8.247, 20.914], [8.072, 8.775, 16.132], [0.807, 0.431, 18.537], [8.331, 6.39, 17.05], [4.489, 9.72, 22.302], [8.0, 5.718, 20.718], [2.739, 0.514, 22.674], [7.986, 8.244, 20.916], [4.86, 5.188, 15.054], [2.428, 1.886, 19.009], [9.951, 1.949, 19.092], [6.235, 8.573, 22.73], [4.488, 2.998, 20.91], [6.24, 5.763, 22.673], [4.489, 4.47, 22.301], [7.822, 5.295, 18.646], [9.548, 4.088, 15.237], [9.742, 5.763, 22.678], [2.739, 5.765, 22.676], [2.74, 8.574, 22.728], [8.0, 0.467, 20.718], [0.991, 5.717, 20.718], [9.741, 0.512, 22.676], [4.613, 5.845, 18.613], [1.142, 9.028, 17.971], [7.989, 2.995, 20.916], [0.199, 9.157, 15.197], [9.793, 4.64, 18.847], [2.914, 7.028, 19.034], [0.988, 8.245, 20.917], [0.75, 1.152, 16.717], [9.683, 8.193, 17.494], [2.737, 7.134, 21.203], [6.236, 7.134, 21.204], [0.989, 9.72, 22.303], [1.328, 5.171, 13.815], [9.342, 10.116, 18.234], [7.545, 1.044, 16.491], [4.494, 0.471, 20.717], [9.741, 3.323, 22.725], [7.989, 9.718, 22.303], [6.237, 3.324, 22.727], [0.992, 2.995, 20.914], [0.991, 4.469, 22.303], [7.698, 6.9, 15.262], [2.741, 3.323, 22.727], [1.326, 4.173, 16.656], [4.502, 2.602, 18.276], [6.238, 1.885, 21.202], [6.318, 6.804, 19.043], [5.436, 10.151, 14.938], [7.992, 4.469, 22.302], [0.658, 0.596, 14.883], [9.232, 1.409, 14.648], [4.319, 1.629, 15.259], [9.74, 1.882, 21.201], [4.49, 5.72, 20.716], [3.865, 6.111, 16.646], [9.515, 7.247, 19.128], [1.126, 4.008, 18.728], [8.075, 3.271, 17.595], [3.707, 8.367, 13.989], [0.715, 6.729, 16.7], [7.683, 10.36, 14.595], [5.919, 4.33, 18.49], [10.02, 8.143, 13.668], [9.865, 4.377, 12.232], [3.239, 4.256, 18.748], [4.567, 3.424, 16.299], [0.415, 5.211, 15.443], [6.213, 1.732, 19.064]]}, "run_times": ["melt and quench of 2 cells with the learned potential PET-MAD, 64 runs (157 atoms): 2,881 to 5,072 s each on 4 vCPUs (AMD EPYC, Intel Xeon).", "r²SCAN relaxation, 128 runs (157 atoms): 194 to 1,286 s each on 16 vCPUs (AMD EPYC, Intel Xeon).", "HSE06 single point, 4 runs (157 atoms): 409 to 692 s each on 16 vCPUs (AMD EPYC)."]}